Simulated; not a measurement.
{"formula": "CuMnO2", "space_group": "C2/m", "property": "the band gap in LAK, TASK, mTASK or HLE17, semilocal stand-ins for a hybrid", "method": {"name": "a meta-GGA made for gaps, starting from the crystal as relaxed in r²SCAN+U (U = 1.7 eV on Mn)", "program": "VASP 6.6.1", "settings": {"functional": "TASK"}, "run_in": "TASK", "in_general": "Each meta-GGA is self-consistent on the ground state's structure and magnetic order, without spin–orbit coupling. In our tests against measured gaps, mean errors for s–p semiconductors and wide-gap insulators were: TASK +0.1 and −0.5 eV, mTASK +0.4 and +0.5, LAK −0.2 and −2.4, HLE17 −0.3 and −1.7, and r²SCAN −0.6 and −2.5. All were low for oxides with empty d shells, and TASK averaged −0.7 in oxides and fluorides. VASP gives the levels, and our own scripts find the band edges. Any check in GPAW calls Libxc through a wrapper of our own for LAK and HLE17, and makes some of its PAW files afresh."}, "values": {"band_gap_in_TASK_in_eV": 0.6, "excess_of_the_least_direct_gap_over_the_band_gap_in_TASK_in_eV": 0.25}, "structure": {"cell": {"a": 5.617, "b": 2.895, "c": 5.87, "beta": 103.99}, "sites": [["Cu", "2a", 0, 0, 0], ["Mn", "2d", 0, 0.5, 0.5], ["O", "4i", 0.0937, 0, 0.3197]], "relaxed_in": "r²SCAN+U (U = 1.7 eV on Mn)", "starting_structure": "a calculated one from the Materials Project"}, "notes_on_the_results": {"notes": ["Band gap in TASK, by VASP, on the structure and in the magnetic order that r²SCAN+U gave: 0.60 eV, indirect. The least direct gap is 0.85 eV. That is in the zone of the magnetic cell, which is twice as large as the crystal's primitive cell and folds its bands. It has no U, but was started by a run in r²SCAN with one, in the ground state's filling of the d orbitals, and kept that filling.", "Band gap in r²SCAN+U itself, by our DFT code in the ground state: 0.75 eV, indirect.", "Moments within atomic spheres in TASK: Mn 3.49 μB (r²SCAN+U has 3.39)."]}, "run_times": {"this_calculation": ["VASP, TASK ground state and band-edge search, including its r²SCAN+U start (8 atoms, 216 k-points, spin-polarised): 18 min on 16 vCPUs (AMD EPYC)."]}}